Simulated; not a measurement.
{"formula": "LiCl", "space_group": "Fm-3m", "property": "relaxed structure and ground state", "method": {"name": "optB86b-vdW", "program": "VASP 6.6.1", "in_general": "The crystal is relaxed with density functional theory in VASP, a plane-wave PAW code, using optB86b-vdW, a nonlocal van der Waals functional, with spin. DFT starts from a learned potential's guess (PET-MAD or PET-OMat) where that lies near the starting structure, and from the starting structure too where the guess goes far. A few collinear magnetic orders are tried wherever a moment survives, and the relaxation keeps the starting symmetry unless such an order lowers it. All this is at 0 K, for perfectly ordered crystals, without zero-point energy, spin–orbit coupling or a Hubbard U. VASP gives the energies, forces and stresses, and our own optimiser moves the atoms and the cell, with the stress corrected for the finite cutoff."}, "values": {"volume_Å3_per_atom": 16.54, "density_g_per_cm3": 2.13, "formation_energy_eV_per_atom": -2.027, "band_gap_eV": 6.47, "least_direct_gap_eV": 6.47, "magnetic_order": "none"}, "structure": {"cell": {"a": 5.096}, "sites": [["Li", "4a", 0, 0, 0], ["Cl", "4b", 0.5, 0.5, 0.5]], "relaxed_in": "optB86b-vdW", "starting_structure": "a measured one from the Crystallography Open Database", "before_relaxation": {"space_group": "Fm-3m", "cell": {"a": 5.143}, "sites": [["Li", "4a", 0, 0, 0], ["Cl", "4b", 0.5, 0.5, 0.5]]}}, "measured": ["Measured at an unlisted temperature: a = 5.143 Å (Physikalische Zeitschrift 24, 209, 1923; COD 1010326). Cells that old were often given in kX units, and so may be 0.2% too short. The relaxed volume is 2.7% smaller."], "notes_on_the_results": {"notes": ["Relaxed LiCl: space group Fm-3m, 2 atoms in the primitive cell, 16.54 Å³ per atom, 2.13 g/cm³", "Neighbours: Li has 6 Cl at 2.55 Å [LiCl₆ octahedron]. Cl has 6 Li at 2.55 Å. The shortest Li–Li distance is 3.60 Å.", "Formation energy: −2.027 eV per atom, from bcc Li (space group Im-3m) and Cl₂ molecules.", "Magnetism: no moments survive from a start with parallel spins.", "Band gap (optB86b-vdW): 6.47 eV, direct, at Γ. The valence bands are as high at a point near k = (0.11, 0.11, 0), to within 0.01 eV. Here k is in the reciprocal axes of the conventional cell."]}, "run_times": {"this_calculation": ["VASP, optB86b-vdW single point, 2 runs (2 atoms): 7 s (8×8×8 k-mesh) and 9 s (5×5×5 k-mesh, spin-polarised, light settings) on 16 vCPUs (AMD EPYC).", "The learned potential PET-OMat, finite-difference Hessian to precondition DFT's relaxation (2 atoms): 9 s on 4 vCPUs (AMD EPYC).", "VASP, optB86b-vdW relaxation (2 atoms, 5×5×5 k-mesh, 3 steps): 12 s on 16 vCPUs (AMD EPYC).", "VASP, optB86b-vdW single point with band energies (2 atoms, 7×7×7 k-mesh, bands at 81 k-points): 22 s on 16 vCPUs (AMD EPYC).", "Together these used 14 vCPU-minutes."]}}